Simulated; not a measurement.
{"material": "amorphous Hf₆₀Sc₂₃La₁₇ oxide", "family": "amorphous high-κ oxides", "design": {"base": "Hf", "second": "Sc", "second_percent": 23, "third": "La", "third_percent": 17, "fourth": null, "fourth_percent": 0, "nitrogen": 0}, "nominal_atomic_percent": {"Hf": 21.43, "La": 6.07, "O": 64.29, "Sc": 8.21}, "method": "One cell of this glass, which learned potentials quenched from the melt and DFT then relaxed. One cell's values scatter about the glass's. Springs kept the hot anions from pairing. So fast a quench leaves more disorder than a real glass has, and the composition may really crystallise or unmix. VASP then calculated the cells in r²SCAN+rVV10 at one k-point, without spin. A cell counts as relaxed if no force is over 0.15 eV/Å. A learned potential proposes how the ions follow a strain or a field, and directions in which it slides are pinned. That can leave one cell's modulus a fifth too high. The moduli are Voigt's averages, an upper bound. Neighbours are counted within 1.32 times the cation's usual distance to its three nearest anions, and their means are over the cations. The mean bond length averages each kind of bond's median. The formation energy is from the elements' crystals and molecules, whose runs had their own cutoff and k-meshes, with no correction. The electrons' responses are plain r²SCAN's. The spectrum is of independent electrons on a finer mesh, with the empty bands raised by HSE06's shift. Tauc's line is fitted where α is 30,000 to 200,000 per cm, and no gap is given where it ends well below the cells' lowest transitions. The index is at 633 nm, from ε∞ in a finite field, with that spectrum's dispersion.", "check_against_measurements": {"summary": "Against measurements on dense films and bulk glasses of oxides and oxynitrides, this method's mean error, and its root-mean-square error in a change, were: density 1% low and 5% (45 cases); Young's modulus 18% low and 21% (29 cases); index 1% high and 3% (34 cases); dielectric constant κ 3% low and 37% (76 cases); Tauc gap 13% low and 23% (31 cases, and 1 with no value). Over amorphous materials of all sorts, they were 1% high and 2% for 50 bond lengths, and 1% high and 13% for 53 coordination numbers. No formation energy or thermal conductivity was compared.", "properties": {"density": {"bar": "met", "least_change_taken_as_resolved": "12%"}, "Young's modulus": {"bar": "missed, with an error in a change of 21% (23% among films), against a bar of 11% and 64% for predicting no change", "least_change_taken_as_resolved": "26%"}, "refractive index": {"bar": "missed, with an error in a change of 4.1% among films, against a bar of 3.5% and 19% for predicting no change", "least_change_taken_as_resolved": "7%"}, "dielectric constant κ": {"bar": "missed, with an error in a change of 37% (45% among films), against a bar of 15% and 90% for predicting no change", "least_change_taken_as_resolved": "57%"}, "Tauc gap": {"bar": "missed, with an error in a change of 23%, against a bar of 9% and 39% for predicting no change", "least_change_taken_as_resolved": "26%"}, "mean bond length": {"bar": "missed, with an error in a change of 2.7% among films, against a bar of 2% and 22% for predicting no change", "least_change_taken_as_resolved": "4%"}, "mean coordination number": {"bar": "missed, with an error in a change of 13% (15% among films), against a bar of 10% and 69% for predicting no change", "least_change_taken_as_resolved": "17%"}}}, "atoms_in_the_cell": {"Hf": 21, "La": 6, "O": 63, "Sc": 8}, "density_g_per_cm3": 7.667, "youngs_modulus_gpa": 122.884, "mean_coordination": 6.257, "mean_bond_length_angstrom": 2.201, "formation_energy_ev_per_atom": -3.746, "static_dielectric_constant": 21.263, "refractive_index": 2.076, "tauc_gap_ev": 5.523, "bulk_modulus_gpa": 119.455, "shear_modulus_gpa": 46.247, "electronic_dielectric_constant": 4.184, "hse06_gap_between_levels_at_gamma_ev": 5.272, "failures": [], "structure_from_the_learned_potential": {"cubic_cell_side_angstrom": 10.885, "positions_angstrom": {"Hf": [[8.895, 5.103, 5.46], [6.935, 6.547, 1.198], [10.853, 7.544, 10.846], [2.494, 3.392, 10.352], [3.263, 0.583, 5.448], [7.301, 3.127, 2.098], [9.723, 8.015, 3.348], [4.761, 0.793, 1.005], [2.087, 6.458, 4.27], [5.134, 5.398, 4.113], [4.029, 7.788, 6.745], [9.219, 1.915, 6.64], [0.782, 1.715, 8.42], [0.759, 7.099, 7.442], [0.252, 2.791, 4.293], [7.72, 9.734, 0.743], [5.162, 7.647, 9.657], [3.283, 2.981, 3.06], [9.372, 9.988, 8.784], [8.109, 7.963, 6.458], [2.153, 4.044, 6.356]], "La": [[4.889, 9.08, 3.498], [10.483, 4.446, 1.194], [10.641, 0.796, 0.96], [0.383, 9.938, 5.579], [6.152, 2.658, 5.475], [2.545, 9.838, 9.766]], "O": [[9.002, 9.32, 4.95], [10.196, 0.326, 7.384], [10.147, 5.744, 10.093], [2.379, 6.08, 6.508], [4.465, 8.992, 8.36], [4.245, 3.568, 9.38], [1.104, 2.611, 2.496], [5.477, 6.758, 2.526], [6.871, 4.968, 4.871], [2.614, 7.571, 2.606], [6.432, 10.278, 4.488], [1.247, 7.523, 9.289], [7.686, 4.421, 9.81], [8.2, 3.622, 6.611], [5.394, 3.726, 2.948], [3.485, 2.5, 1.114], [4.021, 7.036, 4.799], [4.105, 4.175, 5.51], [0.995, 9.185, 0.551], [6.42, 2.571, 8.505], [7.51, 2.047, 3.68], [6.364, 2.15, 0.66], [8.647, 6.906, 4.707], [0.611, 2.676, 10.539], [7.68, 9.535, 7.754], [4.324, 1.38, 3.735], [1.2, 4.69, 4.636], [1.821, 3.618, 8.292], [8.098, 6.192, 7.364], [4.231, 9.652, 5.762], [2.613, 1.395, 9.395], [8.283, 0.23, 10.145], [2.104, 5.123, 0.416], [4.92, 6.348, 8.134], [9.637, 4.053, 3.903], [7.595, 0.896, 6.174], [5.392, 5.821, 10.845], [0.254, 2.829, 6.419], [9.99, 1.183, 4.731], [3.238, 5.092, 3.013], [0.467, 7.525, 4.686], [10.078, 8.428, 7.435], [6.836, 8.054, 10.643], [1.903, 0.648, 6.928], [8.07, 8.077, 2.046], [6.141, 8.088, 6.166], [7.989, 5.026, 1.79], [2.283, 2.41, 4.883], [9.363, 8.758, 10.425], [10.626, 6.828, 1.87], [8.705, 10.799, 2.06], [0.242, 0.077, 9.63], [10.84, 9.651, 3.036], [10.492, 5.476, 6.92], [3.167, 10.531, 1.384], [5.982, 10.185, 1.625], [2.07, 8.535, 6.867], [8.998, 2.607, 0.987], [3.683, 7.914, 10.881], [2.332, 10.249, 4.156], [4.882, 0.24, 10.046], [4.811, 1.092, 6.751], [9.552, 2.573, 8.633]], "Sc": [[1.82, 9.387, 2.358], [5.85, 4.613, 9.039], [3.525, 6.286, 1.217], [6.107, 10.236, 6.489], [9.195, 4.848, 8.541], [7.839, 2.334, 9.944], [4.634, 1.675, 8.703], [8.214, 0.161, 4.059]]}}, "structure_relaxed_by_dft": {"cubic_cell_side_angstrom": 10.882, "positions_angstrom": {"Hf": [[8.896, 5.105, 5.447], [6.942, 6.556, 1.198], [10.87, 7.528, 10.851], [2.485, 3.393, 10.353], [3.265, 0.595, 5.43], [7.288, 3.137, 2.115], [9.721, 8.02, 3.345], [4.761, 0.796, 1.018], [2.08, 6.453, 4.281], [5.128, 5.403, 4.121], [4.032, 7.798, 6.744], [9.226, 1.9, 6.634], [0.779, 1.718, 8.417], [0.76, 7.097, 7.435], [0.264, 2.791, 4.298], [7.716, 9.736, 0.735], [5.156, 7.635, 9.657], [3.291, 2.975, 3.037], [9.376, 9.957, 8.779], [8.108, 7.967, 6.433], [2.152, 4.046, 6.363]], "La": [[4.874, 9.083, 3.497], [10.462, 4.432, 1.202], [10.641, 0.781, 0.953], [0.385, 9.927, 5.577], [6.163, 2.687, 5.526], [2.549, 9.837, 9.769]], "O": [[8.997, 9.315, 4.947], [10.186, 0.317, 7.385], [10.137, 5.741, 10.097], [2.374, 6.082, 6.495], [4.454, 8.986, 8.373], [4.229, 3.571, 9.364], [1.105, 2.608, 2.494], [5.479, 6.753, 2.526], [6.885, 4.968, 4.847], [2.622, 7.568, 2.616], [6.445, 10.259, 4.49], [1.252, 7.525, 9.282], [7.683, 4.419, 9.794], [8.213, 3.613, 6.595], [5.381, 3.723, 2.952], [3.493, 2.508, 1.095], [4.021, 7.033, 4.803], [4.119, 4.185, 5.543], [0.985, 9.185, 0.558], [6.408, 2.57, 8.497], [7.494, 2.052, 3.699], [6.351, 2.162, 0.668], [8.653, 6.905, 4.686], [0.603, 2.677, 10.538], [7.677, 9.525, 7.752], [4.314, 1.353, 3.689], [1.187, 4.689, 4.644], [1.815, 3.613, 8.298], [8.114, 6.181, 7.324], [4.238, 9.656, 5.762], [2.604, 1.397, 9.401], [8.285, 0.219, 10.133], [2.109, 5.123, 0.432], [4.916, 6.342, 8.124], [9.646, 4.051, 3.881], [7.591, 0.891, 6.185], [5.4, 5.822, 10.84], [0.264, 2.819, 6.417], [9.983, 1.191, 4.731], [3.239, 5.086, 3.035], [0.461, 7.531, 4.696], [10.071, 8.419, 7.424], [6.821, 8.071, 10.64], [1.904, 0.661, 6.911], [8.072, 8.079, 2.042], [6.133, 8.08, 6.167], [7.985, 5.026, 1.783], [2.3, 2.429, 4.874], [9.366, 8.736, 10.432], [10.635, 6.827, 1.883], [8.702, 10.804, 2.055], [0.243, 0.062, 9.617], [10.834, 9.664, 3.042], [10.512, 5.46, 6.915], [3.158, 10.535, 1.394], [5.983, 10.187, 1.629], [2.067, 8.54, 6.864], [8.976, 2.601, 0.985], [3.684, 7.91, 0.014], [2.335, 10.231, 4.167], [4.874, 0.249, 10.049], [4.799, 1.101, 6.738], [9.551, 2.579, 8.628]], "Sc": [[1.819, 9.378, 2.363], [5.836, 4.615, 9.041], [3.537, 6.288, 1.232], [6.117, 10.243, 6.486], [9.203, 4.831, 8.531], [7.831, 2.328, 9.949], [4.612, 1.675, 8.696], [8.209, 0.173, 4.052]]}}, "run_times": ["melt and quench on the learned potential PET-MAD-S 1.6 (with VASP's single points, to correct its pressure), 6 runs (98 atoms): 6,545 to 7,815 s each on 4 vCPUs (AMD EPYC).", "r²SCAN+rVV10 relaxation in VASP, 6 runs (98 atoms): 309 to 1,352 s each on 16 vCPUs (AMD EPYC, Intel Xeon).", "r²SCAN response to a field in VASP, 4 runs (98 atoms): 1,464 to 2,791 s each on 16 vCPUs (AMD EPYC, Intel Xeon).", "r²SCAN+rVV10 force constants in VASP, 4 runs (98 atoms): 850 to 1,787 s each on 16 vCPUs (AMD EPYC, Intel Xeon).", "r²SCAN+rVV10 elastic constants in VASP, 6 runs (98 atoms): 1,270 to 3,074 s each on 16 vCPUs (AMD EPYC).", "HSE06 levels in VASP, 4 runs (98 atoms): 369 to 495 s each on 16 vCPUs (AMD EPYC).", "r²SCAN optical spectrum in VASP, 4 runs (98 atoms): 1,019 to 1,870 s each on 16 vCPUs (AMD EPYC)."]}